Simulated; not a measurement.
{"formula": "TeSeO4", "space_group": "Cc", "property": "Raman spectrum", "method": {"name": "harmonic modes at Γ, from force constants, Born charges and Raman tensors by perturbation theory in r²SCAN, with Placzek's formula for a powder's areas at 532 nm and 300 K, off resonance", "program": "The DFT code, with our own scripts for the modes, their symmetries and their areas", "known_error": "In our tests on 40 insulators, half of 110 measured Raman lines were met within 1.4%, and nine in ten within 7%; the line of largest area was the one that is measured strongest in 8 of 10 crystals (whose spectra we took from memory), and no efficiency was set against a measured one."}, "notes": ["Strongest means of largest area. Widths aren't calculated, and a narrow line may stand taller.", "Only a few kinds of bond are examined in naming a mode's motion, so it may also stretch others.", "The values leave out spin–orbit coupling.", "The remaining notes are on the crystal's structure and ground state.", "The gap in r²SCAN is typically 20 to 30% too narrow, by our tests.", "With spin–orbit coupling a gap in r²SCAN is usually too narrow, so it needn't be nearer the real one than the gap without."], "caution": "Some of these results are doubtful; see the notes after them.", "structure": {"cell": {"a": 8.078, "b": 12.558, "c": 4.462, "beta": 123.4}, "sites": [["Te", "4a", 0, 0.1107, 0], ["Se", "4a", 0.0014, 0.3777, 0.2583], ["O", "4a", 0.1881, 0.3902, 0.1809], ["O", "4a", 0.3146, 0.1068, 0.3123], ["O", "4a", 0.498, 0.4528, 0.885], ["O", "4a", 0.4988, 0.2544, 0.8238]], "relaxed_in": "r²SCAN", "starting_structure": "a measured one from the Crystallography Open Database"}, "values": {"lines_allowed_by_symmetry": 33, "strongest_line_cm-1": 426, "strongest_line_percent_of_area": 29, "strongest_line_efficiency_1e-9_per_cm_per_sr": 500, "total_efficiency_1e-9_per_cm_per_sr": 1700, "lines": [{"frequency_cm-1": 18, "symmetry": "A′", "area_percent_of_strongest": null, "kinetic_energy_and_motion": "O 75%, Se 20%; turns SeO₃ groups"}, {"frequency_cm-1": 64, "symmetry": "A″", "area_percent_of_strongest": 6, "kinetic_energy_and_motion": "Se 58%, O 26%, Te 17%; shifts SeO₃ groups"}, {"frequency_cm-1": 77, "symmetry": "A″", "area_percent_of_strongest": "<1", "kinetic_energy_and_motion": "O 68%, Te 26%; turns SeO₃ groups"}, {"frequency_cm-1": 101, "symmetry": "A″", "area_percent_of_strongest": 1, "kinetic_energy_and_motion": "Se 66%, O 29%; shifts SeO₃ groups"}, {"frequency_cm-1": 114, "symmetry": "A′", "area_percent_of_strongest": 14, "kinetic_energy_and_motion": "Se 46%, O 43%; shifts SeO₃ groups"}, {"frequency_cm-1": 128, "symmetry": "A′", "area_percent_of_strongest": 4, "kinetic_energy_and_motion": "Te 44%, O 29%, Se 27%"}, {"frequency_cm-1": 130, "symmetry": "A″", "area_percent_of_strongest": 1, "kinetic_energy_and_motion": "O 43%, Te 42%"}, {"frequency_cm-1": 143, "symmetry": "A″", "area_percent_of_strongest": 4, "kinetic_energy_and_motion": "O 63%, Te 36%"}, {"frequency_cm-1": 147, "symmetry": "A′", "area_percent_of_strongest": 3, "kinetic_energy_and_motion": "O 62%, Te 29%"}, {"frequency_cm-1": 155, "symmetry": "A″", "area_percent_of_strongest": 9, "kinetic_energy_and_motion": "O 84%, Te 16%; stretches Te–O"}, {"frequency_cm-1": 169, "symmetry": "A″", "area_percent_of_strongest": 1, "kinetic_energy_and_motion": "Te 53%, O 30%, Se 17%"}, {"frequency_cm-1": 183, "symmetry": "A′", "area_percent_of_strongest": 26, "kinetic_energy_and_motion": "Te 51%, Se 31%, O 18%"}, {"frequency_cm-1": 200, "symmetry": "A′", "area_percent_of_strongest": "<1", "kinetic_energy_and_motion": "O 87%; turns SeO₃ groups"}, {"frequency_cm-1": 235, "symmetry": "A″", "area_percent_of_strongest": 6, "kinetic_energy_and_motion": "O 48%, Te 41%"}, {"frequency_cm-1": 245, "symmetry": "A′", "area_percent_of_strongest": 23, "kinetic_energy_and_motion": "O 64%, Te 25%; turns SeO₃ groups"}, {"frequency_cm-1": 293, "symmetry": "A′", "area_percent_of_strongest": "<1", "kinetic_energy_and_motion": "O 83%; bends SeO₃ groups"}, {"frequency_cm-1": 295, "symmetry": "A″", "area_percent_of_strongest": 1, "kinetic_energy_and_motion": "O 100%"}, {"frequency_cm-1": 320, "symmetry": "A′", "area_percent_of_strongest": "<1", "kinetic_energy_and_motion": "O 97%"}, {"frequency_cm-1": 355, "symmetry": "A″", "area_percent_of_strongest": 2, "kinetic_energy_and_motion": "O 85%; bends SeO₃ groups"}, {"frequency_cm-1": 371, "symmetry": "A″", "area_percent_of_strongest": "<1", "kinetic_energy_and_motion": "O 86%; bends SeO₃ groups"}, {"frequency_cm-1": 381, "symmetry": "A′", "area_percent_of_strongest": "<1", "kinetic_energy_and_motion": "O 93%; bends SeO₃ groups"}, {"frequency_cm-1": 426, "symmetry": "A′", "area_percent_of_strongest": 100, "kinetic_energy_and_motion": "O 83%"}, {"frequency_cm-1": 437, "symmetry": "A″", "area_percent_of_strongest": 3, "kinetic_energy_and_motion": "O 87%; stretches Te–O"}, {"frequency_cm-1": 453, "symmetry": "A′", "area_percent_of_strongest": 5, "kinetic_energy_and_motion": "O 77%, Se 18%; bends SeO₃ groups"}, {"frequency_cm-1": 471, "symmetry": "A″", "area_percent_of_strongest": 1, "kinetic_energy_and_motion": "O 82%, Se 16%; bends SeO₃ groups"}, {"frequency_cm-1": 552, "symmetry": "A″", "area_percent_of_strongest": 2, "kinetic_energy_and_motion": "O 73%, Se 24%; stretches Se–O antisymmetrically"}, {"frequency_cm-1": 561, "symmetry": "A′", "area_percent_of_strongest": "<1", "kinetic_energy_and_motion": "O 72%, Se 25%; stretches Se–O antisymmetrically"}, {"frequency_cm-1": 628, "symmetry": "A′", "area_percent_of_strongest": 11, "kinetic_energy_and_motion": "O 97%; stretches Te–O"}, {"frequency_cm-1": 675, "symmetry": "A″", "area_percent_of_strongest": 5, "kinetic_energy_and_motion": "O 91%; stretches Te–O"}, {"frequency_cm-1": 704, "symmetry": "A′", "area_percent_of_strongest": 41, "kinetic_energy_and_motion": "O 82%, Se 17%; stretches Se–O antisymmetrically"}, {"frequency_cm-1": 799, "symmetry": "A″", "area_percent_of_strongest": "<1", "kinetic_energy_and_motion": "O 92%; stretches Se–O"}, {"frequency_cm-1": 814, "symmetry": "A″", "area_percent_of_strongest": 12, "kinetic_energy_and_motion": "O 90%; stretches Se–O"}, {"frequency_cm-1": 825, "symmetry": "A′", "area_percent_of_strongest": 63, "kinetic_energy_and_motion": "O 91%; stretches Se–O symmetrically"}], "optical_modes_by_where_symmetry_allows_them": {"Raman and infrared": "16A′ + 17A″"}, "mean_electronic_permittivity": 4.34}, "ground_state": {"method": "r²SCAN", "program": "dft", "energy_above_hull_meV_per_atom": 0, "magnetic_order": "none"}, "notes_on_the_results": {"notes": ["Its lines under 50 cm⁻¹ aren't counted among the strongest, in the shares or in the efficiencies. They lie close to the laser's own line, and their areas go nearly as the inverse square of an unsure frequency. As calculated, and in percent of the strongest line above 50 cm⁻¹, the area is 176 at 18 cm⁻¹.", "In the vibration at 426 cm⁻¹, with the largest move of an atom taken as 0.1 Å, the first-order changes of length include +0.01 to +0.06 Å for Te–O (1.90 to 2.23 Å long, and changing most at 2.05).", "For the three strongest lines above 50 cm⁻¹, the sites with at least 15% of the kinetic energy are: O3 (62%) in the A′ line at 426 cm⁻¹; O4 (44%), O2 (24%) and O1 (23%) in the A′ line at 825 cm⁻¹; O4 (38%), O2 (23%), O1 (20%) and Se (17%) in the A′ line at 704 cm⁻¹. An element's sites are numbered in the structure's order.", "The lowest frequency is too near zero to tell whether the crystal would distort, since for such a vibration a real one under 20 cm⁻¹ can't be told from an imaginary one.", "The polar mode at 18 cm⁻¹ is so soft that a small error in the forces would move it far.", "Polar modes are given at their transverse frequencies, with only the Raman area that is scattered within about 15 cm⁻¹ of those. Their longitudinal and oblique waves scatter at other frequencies, up to 843 cm⁻¹, and are left out of the lines, the total and the shares.", "A separate calculation of its harmonic spectrum, by frozen waves, found no imaginary mode at its own wavevectors.", "The remaining notes are on the crystal's structure and ground state.", "The crystal's structure is within 0.1 Å of space group Ima2.", "The crystal's relaxation began in space group P1 with 12 atoms in the primitive cell, and ended within 0.03 Å of the higher symmetry of space group Cc."]}, "run_times": {"this_property": ["r²SCAN DFPT Γ-point phonons, permittivity and Born charges with their ground state (12 atoms, 45 k-points, 256-point k-mesh for the density and further k-points of its own for the field's response): 62 s on 16 vCPUs (AMD EPYC).", "r²SCAN DFPT Γ-point phonons with their ground state (12 atoms, 200 k-points): 77 s on 16 vCPUs (AMD EPYC).", "r²SCAN DFPT Raman tensors and χ⁽²⁾ with their ground state (12 atoms, 36 k-points, 7×7×7 k-mesh for the density and further k-points of its own for the field's response): 4.3 min on 16 vCPUs (AMD EPYC).", "Together these used 1.8 vCPU-hours."]}}